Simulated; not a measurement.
{"formula": "TaVB2", "space_group": "Amm2", "property": "plasma frequency and Fermi velocity", "method": {"name": "r²SCAN", "program": "The DFT code and BoltzTraP2 26.3.1", "known_error": "In our tests on 28 metals, its plasma frequencies missed the measured ones by 13% in the median and were mostly too high, most of all in the magnets Fe and FeSn, at 1.7 and 2.6 times the measured."}, "notes": ["BoltzTraP2 interpolated the bands from 1925 irreducible k-points. The sums over the Fermi surface are at 300 K, without spin–orbit coupling. The plasma frequency is Drude's, unscreened. All electrons are taken to have one mean free path λ, which isn't calculated. Correlations that make electrons heavier are left out."], "structure": {"cell": {"a": 3.06, "b": 3.171, "c": 8.381}, "sites": [["Ta", "2a", 0, 0, 0], ["V", "2b", 0.5, 0, 0.2925], ["B", "2a", 0, 0, 0.7135], ["B", "2b", 0.5, 0, 0.5943]], "relaxed_in": "r²SCAN", "starting_structure": "a calculated one from the Alexandria database"}, "values": {"plasma_frequency_eV": 4.01, "rms_fermi_velocity_1e5_m_per_s": 4.96, "resistivity_times_mean_free_path_1e-16_ohm_m2": 15.7, "lowest_plasma_frequency_eV": 3.42, "highest_plasma_frequency_eV": 4.31, "resistivity_times_mean_free_path_along_best_axis_1e-16_ohm_m2": 14.0, "resistivity_times_mean_free_path_along_worst_axis_1e-16_ohm_m2": 20.7}, "ground_state": {"method": "r²SCAN", "program": "dft", "energy_above_hull_meV_per_atom": 30, "magnetic_order": "none"}, "notes_on_the_results": {"notes": ["The plasma frequency is 4.31 eV along c, 4.24 along a and 3.42 along b, with a root mean square of 4.01. On their own k-mesh, these sums have 0.25 states per eV and atom at the Fermi level.", "The resistivity times λ is 14.0 × 10⁻¹⁶ Ω m² along c, 14.0 along a and 20.7 along b, with a harmonic mean of 15.7."]}, "run_times": {"this_property": ["r²SCAN single point with band energies, 4 runs (4 atoms, 1,056 k-points): from 13 s (bands at 288 k-points) to 20 s (bands at 763 k-points) on 4 vCPUs, summing to 69 s.", "r²SCAN single point with band energies (4 atoms, 1,056 k-points, bands at 1,925 k-points): 7 s on 16 vCPUs (AMD EPYC).", "BoltzTraP2, band interpolation and Boltzmann transport, 3 runs (4 atoms, 4 bands): from 7 s (288 irreducible k-points) to 27 s (1,925 irreducible k-points) on 4 vCPUs (AMD EPYC), summing to 43 s.", "Together these used 9.3 vCPU-minutes."]}}